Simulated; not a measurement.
{"formula": "SrPbHg2F8", "space_group": "I-4m2", "property": "relaxed structure and formation energy", "method": {"name": "r²SCAN", "program": "dft", "known_error": "On oxides and halides in our tests, it missed measured formation enthalpies by 0.07 eV per atom and volumes by 1% on average. Its competing phases and elements may have used any of our builds. Put on one zero, their energies agreed within 0.13 meV per atom in nine of ten, but about one magnetic run in fifty ended in another state."}, "notes": ["A learned potential took the relaxation's first steps, and DFT finished it. No distortion of lower symmetry was looked for, except any that an order of spins or orbitals brings, so the crystal may be unstable against one.", "The values with spin–orbit coupling rest on a further run, with no atom moved. All the others leave it out. In our tests on four compounds of Pb, formation energies lay 0.12 eV per atom below measured enthalpies on average without the coupling, and 0.03 below with it.", "The hull is built from a list of measured and predicted phases of these elements, in the same method. Most of those were relaxed by a learned potential and then loosely by DFT, which in a few left the potential's cell as it was.", "Without spin–orbit coupling, which lowers free atoms of Tl, Pb, Bi and Po, the cohesive energy is too high.", "A label such as Hg1 counts that element's sites, in the structure's order.", "Our list of phases has no other structure of this formula, so none was compared.", "Without spin–orbit coupling, the gap in r²SCAN of a halide of Tl or Pb is typically about 10% too narrow."], "values": {"formation_energy_eV_per_atom": -2.506, "energy_above_hull_meV_per_atom": 5, "cohesive_energy_eV_per_atom": 3.55, "band_gap_eV": 2.72, "gap_is_direct": false, "least_direct_gap_eV": 3.39, "density_g_per_cm3": 7.62, "volume_Å3_per_atom": 15.41, "magnetic_order": "none", "formation_energy_with_spin_orbit_eV_per_atom": -2.462, "band_gap_with_spin_orbit_eV": 2.71, "least_direct_gap_with_spin_orbit_eV": 3.35, "dimensions_of_bonding": 3, "is_polar": false, "nearest_neighbours_Å": {"Hg–F": 2.43, "Sr–F": 2.49, "Pb–F": 2.52}, "neighbours": {"Sr": "8 F at 2.49 Å [SrF₈ cube]", "Pb": "8 F at 2.52 Å [PbF₈ cube]", "Hg1": "8 F at 2.43 Å [HgF₈ cube]", "Hg2": "8 F at 2.43 Å [HgF₈ cube]", "F": "2 Hg at 2.43 Å, 1 Sr at 2.49 Å and 1 Pb at 2.52 Å"}, "lowest_mixture_of_other_formulas": [{"formula": "PbHg4F10", "space_group": "I4/m", "share_of_atoms": 0.536, "formation_energy_eV_per_atom": -1.808, "structure_is_by_analogy": true}, {"formula": "SrF2", "space_group": "Fm-3m", "share_of_atoms": 0.25, "formation_energy_eV_per_atom": -4.24, "structure_is_from": "the Materials Project"}, {"formula": "Pb2HgF6", "space_group": "P-3", "share_of_atoms": 0.214, "formation_energy_eV_per_atom": -2.248, "structure_is_from": "our own calculations"}], "energy_above_that_mixture_meV_per_atom": 5}, "structure": {"cell": {"a": 5.707, "c": 11.354}, "sites": [["Sr", "2a", 0, 0, 0], ["Pb", "2c", 0, 0.5, 0.25], ["Hg", "2b", 0, 0, 0.5], ["Hg", "2d", 0, 0.5, 0.75], ["F", "16j", 0.2387, 0.252, 0.624]], "relaxed_in": "r²SCAN", "before_relaxation": {"source": "a calculated one from the Alexandria database", "space_group": "I-4m2", "cell": {"a": 5.79, "c": 11.539}, "sites": [["Sr", "2a", 0, 0, 0], ["Pb", "2c", 0, 0.5, 0.25], ["Hg", "2b", 0, 0, 0.5], ["Hg", "2d", 0, 0.5, 0.75], ["F", "16j", 0.2411, 0.2519, 0.6241]]}}, "notes_on_the_results": {"notes": ["Through its 8 F, Sr shares edges with 4 Pb and 8 Hg. Through its 8 F, Pb shares edges with 4 Sr and 8 Hg. Through its 8 F, each Hg shares edges with 4 Sr, 4 Pb and 4 Hg.", "The formation energy is relative to fcc Sr (ferromagnetic in r²SCAN, unlike the real metal; the moments lower that metal by about 8 meV per Sr atom), fcc Pb, solid Hg and F₂ molecules.", "No moments survive from a start with parallel spins.", "The band gap is indirect, from the zone-boundary point k = (0.5, 0.5, 0.5) to Γ. The least direct gap lies at a point near k = (0.39, 0.11, 0). Here k is in the reciprocal axes of the conventional cell."]}, "run_times": {"relaxation_and_ground_state": ["The learned potential PET-MAD, first guess at the structure, which DFT may not use (12 atoms): 13 s on 4 vCPUs (AMD EPYC).", "r²SCAN single point, 2 runs (12 atoms): 7 s (32 k-points) and 15 s (75 k-points, spin-polarised) on 4 vCPUs (Intel Xeon).", "r²SCAN relaxation (12 atoms, 75 k-points, 6 steps): 30 s on 4 vCPUs (Intel Xeon).", "r²SCAN relaxation (12 atoms, 200 k-points, 2 steps): 7 s on 16 vCPUs (Intel Xeon).", "r²SCAN single point with band energies, 2 runs (12 atoms, 75 k-points): 18 s (bands at 26 k-points) and 20 s (bands at 39 k-points) on 4 vCPUs (Intel Xeon).", "r²SCAN+SOC single point with band energies (12 atoms, 32 k-points, bands at 11 k-points): 32 s on 4 vCPUs (Intel Xeon).", "Together these used 11 vCPU-minutes."]}}